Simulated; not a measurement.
{"formula": "SiB3", "space_group": "Imma", "property": "point defect", "of": {"defect": "Sb on Si's site", "site": ["Si", "8i", 0.2315, 0.25, 0.5637]}, "method": {"name": "HSE06 supercell at one k-point, with the atoms held where r²SCAN left them after a search in PBEsol, and corrected for its size", "program": "VASP 6.6.1, with our DFT code for the band gap and the permittivities, and pydefect 0.10.1 for the correction", "known_error": "Twenty donors' levels were 0.13 eV from measured ones on average, but the eight deeper than 0.1 eV were 0.3 off and the worst 1.2."}, "notes": ["Charges from +1 to −1 were calculated, in a supercell of 128 atoms whose images lie 10.4 Å apart. There, at one mean-value k-point, away from Γ, VASP relaxed nine defect structures with PBEsol, and then, with r²SCAN, the best at each charge that the defect held. A relaxation stops, often at its first step in the second functional, once it is predicted to gain under 4 meV more in the first or 8 meV in the second, and that gain is counted. One that runs out of steps may have up to 50 meV left. The size correction (after Kumagai and Oba) uses a static permittivity of 8.9 to 15.3 by axis. Of two sites it is on the one that is lowest at a charge of +1, by 0.53 eV in PBEsol. Its other charges were started only there, and on another site its levels may differ.", "A DX centre isn't ruled out, since the search has missed that deep state of charge −1 in other such donors. Only the nearest neighbours are listed, so longer bonds may be left out.", "A shallow level's depth isn't the hybrid's own, since the model takes its mass and permittivity from the study in r²SCAN.", "The remaining notes are on the crystal's structure and ground state.", "The gap in r²SCAN is typically 20 to 30% too narrow, by our tests."], "caution": "Some of these results are doubtful; see the notes after them.", "values": {"host_band_gap_eV": 2.18, "stable_charges": [1, 0], "further_charges_may_be_stable": true, "transition_levels": [{"charges": "+1/0", "above_valence_band_eV": 2.13, "below_conduction_band_eV": 0.05, "kind": "shallow donor"}]}, "structure": {"cell": {"a": 8.363, "b": 12.555, "c": 6.205}, "sites": [["Si", "8h", 0, 0.1545, 0.0025], ["Si", "8i", 0.2315, 0.25, 0.5637], ["B", "8h", 0, 0.0691, 0.7286], ["B", "8h", 0, 0.0744, 0.2764], ["B", "16j", 0.1107, 0.1126, 0.5027], ["B", "16j", 0.1749, 0.0016, 0.3447]], "relaxed_in": "r²SCAN", "starting_structure": "a calculated one from the Materials Project"}, "ground_state": {"method": "r²SCAN", "program": "our DFT code", "energy_above_hull_meV_per_atom": 0, "magnetic_order": "none"}, "notes_on_the_results": {"notes": ["VASP then ran HSE06 on two of the defect's structures and on the perfect cell, with the atoms held. Those are the states that were stable in r²SCAN or might become so, and the hybrid hasn't tested any other charge. The valence-band top is the perfect cell's highest level, moved by r²SCAN's step from its k-point to the true top, and the gap of 2.2 eV is HSE06's by our DFT code.", "As the Fermi level rises through the gap, the defect's charge goes from +1 to 0. (+1/0) is shallow: no deeper state of its electron was found, and a hydrogen-like model with a calculated band mass of 0.48 free-electron masses binds it by roughly 0.048 eV. No negative state was found to be stable in the gap.", "Counting from the valence-band top, the study from r²SCAN's energies, in the same gap, has (+1/0) shallow, about 0.048 eV from the conduction-band bottom by a hydrogen-like model.", "At a charge of +1, it has 2 B at 2.18 Å and 1 Si at 2.55 Å, where Si had 2 B at 2.03 Å and 1 Si at 2.33 Å.", "In HSE06 some of the charge is in a band at a charge of 0, so that state is left out.", "These further numbers aren't settled. A state at a charge of 0 isn't counted, since some of the charge is in a band. If it is counted, then by HSE06's own states, at +1 and 0, (+1/0) lies 0.26 eV below the conduction-band bottom. The energy of so spread an electron depends on the cell. At its one k-point, the perfect crystal's lowest empty level lies 0.03 eV above the conduction-band bottom, and the electron gains up to 0.10 eV by exchange with itself."]}, "run_times": {"this_property": ["Our DFT code, r²SCAN single point (32 atoms, 32 k-points): 9 s on 4 vCPUs (AMD EPYC).", "Our DFT code, HSE06 single point with band energies (32 atoms, 36 k-points, bands at 2 k-points): 71 s on 16 vCPUs (AMD EPYC).", "Our DFT code, r²SCAN single point with band energies (32 atoms, 75 k-points, bands at 4 k-points): 5 s on 16 vCPUs (AMD EPYC).", "Our DFT code, r²SCAN DFPT Γ-point phonons, permittivity and Born charges with their ground state (32 atoms, 72 k-points, further k-points of its own for the field's response): 85 s on 16 vCPUs (AMD EPYC).", "pydefect, finite-size charge corrections, 9 runs: 2 to 3 s each on 4 vCPUs, summing to 25 s.", "Its runs, timed or not, include those on the perfect crystal, and the semilocal search for the defect's structures."]}}